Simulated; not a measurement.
{"formula": "Ba3S4I2", "space_group": "C2/c", "property": "surface energy and band edges", "of": {"face": "(1 1 0)", "termination": "I, with S at 0.45 Å beneath it as cut"}, "method": {"name": "r²SCAN+rVV10 on a slab, with HSE06 for the band edges that are marked so", "program": "dft", "known_error": "In our tests on ten faces, ionisation energies were on average 0.4 eV off in HSE06 and 0.8 in r²SCAN, and up to 1.1 and 1.7 too low (MgO), and seven faces' affinities 0.3 and 0.4 eV off on average, and up to 0.9 and 1.2; the surface energy is untested."}, "notes": ["The band edges are the crystal's own, and leave out the face's states in the gap.", "The cut breaks 8.4 Ba–I (3.53 to 3.70 Å), 2.8 Ba–S (3.12 Å) and 1.4 S–S (2.10 Å) bonds per nm², for the two new faces together.", "The slab is bare and stoichiometric. A learned potential (PET-OMat) chose its cut and starting positions, from which r²SCAN+rVV10 relaxed it, with its middle held. A reconstruction may have been missed.", "The values leave out spin–orbit coupling.", "The remaining notes are on the crystal's structure and ground state.", "The gap in r²SCAN+rVV10 is typically 20 to 30% too narrow, by our tests."], "caution": "Some of these results are doubtful; see the notes after them.", "structure": {"cell": {"a": 14.568, "b": 10.126, "c": 8.216, "beta": 101.91}, "sites": [["Ba", "4e", 0, 0.1776, 0.25], ["Ba", "8f", 0.1725, 0.4114, 0.7408], ["S", "8f", 0.0335, 0.4078, 0.9959], ["S", "8f", 0.2014, 0.2901, 0.4001], ["I", "8f", 0.1328, 0.0983, 0.9239]], "relaxed_in": "r²SCAN+rVV10", "starting_structure": "a calculated one from the Open Quantum Materials Database", "slab": {"atoms": 108, "thickness_A": 24.8, "surface_cell": {"a": 8.87, "b": 16.43, "gamma": 99.8}}}, "values": {"surface_energy_J_per_m2": 0.54, "ionisation_energy_eV": 5.51, "electron_affinity_eV": 3.04, "ionisation_energy_hse06_eV": 5.93, "electron_affinity_hse06_eV": 2.68, "gap_at_face_eV": 1.57, "filled_surface_states_above_valence_top_eV": 0.62, "empty_surface_states_below_conduction_bottom_eV": 0.27, "tensile_surface_stress_averaged_over_directions_N_per_m": 0.3, "outer_atoms_move_out_from_slab_middle_A": {"I": 0.02}}, "ground_state": {"method": "r²SCAN+rVV10", "program": "dft", "energy_above_hull_meV_per_atom": 0, "magnetic_order": "none"}, "notes_on_the_results": {"notes": ["Relaxing forms new S–S bonds of 2.08 Å in place of severed ones, and doubles the face's cell.", "It moves S atoms by up to 1.5 Å, so the values are of a face that has rearranged, and may no longer end as it was cut."]}, "run_times": {"this_property": ["The learned potential PET-OMat, first guess at the structure, which DFT may not use (18 atoms): 12 s on 4 vCPUs (AMD EPYC).", "The learned potential PET-OMat, screening and relaxations of candidate slabs, 3 runs (at most 128 atoms): from 1.9 min (1 face) to 11 min (14 faces) on 16 vCPUs (AMD EPYC), summing to 15 min.", "r²SCAN+rVV10 single point, 18 runs: from 11 s (36 atoms, 18 k-points) to 7.9 min (108 atoms, 20 k-points, cell with vacuum) on 16 vCPUs (AMD EPYC), summing to 24 min.", "r²SCAN+rVV10 single point, 2 runs (18 atoms): 19 s (3×3×3 k-mesh) and 21 s (24 k-points) on 4 vCPUs (AMD EPYC).", "r²SCAN+rVV10 relaxation in a fixed cell, 6 runs (cell with vacuum): from 29 s (36 atoms, 4 k-points, 7 steps) to 72 s (108 atoms, 2 k-points, 5 steps) on 16 vCPUs (AMD EPYC), summing to 4.5 min.", "r²SCAN+rVV10 single point with band energies, 3 runs (cell with vacuum): from 1.7 min (54 atoms, 9 k-points, bands at 20 k-points) to 5.2 min (108 atoms, 6 k-points, bands at 17 k-points) on 16 vCPUs (AMD EPYC), summing to 8.8 min.", "r²SCAN+rVV10 single point with band energies, 2 runs (18 atoms, bands at 1 k-point): 17 s (12 k-points) and 19 s (18 k-points) on 4 vCPUs (AMD EPYC).", "HSE06 single point with band energies (18 atoms, 18 k-points, bands at 2 k-points): 22 s on 32 vCPUs (AMD EPYC).", "HSE06 single point, 3 runs (cell with vacuum): from 66 s (36 atoms, 4 k-points) to 2.5 min (72 atoms, 2 k-points) on 16 vCPUs (AMD EPYC), summing to 5.0 min.", "Together these used 16 vCPU-hours.", "These runs were for 5 cuts of its faces together."]}}